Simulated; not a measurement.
{"formula": "Sr2NdBiO6", "space_group": "P2_1/c", "property": "electronic permittivity and Born charges", "method": {"name": "HSE06 perturbation theory, with the ions held, on the structure from r²SCAN", "program": "our DFT code", "known_error": "In our tests of HSE06 on 19 crystals without moments, the electronic permittivity was typically 2% from the measured one, and at worst 35% too low, but no tested crystal had 4f in the core."}, "notes": ["The indices and the reflectance, at normal incidence, hold well below the gap and above the vibrations, and the polarisability is by Clausius and Mossotti's relation. A single permittivity is a mean over directions, and the single index and the reflectance follow from the mean electronic permittivity. The principal indices are listed lowest first, and the birefringence is their spread.", "Tensors have x along a and y in the plane of a and b, and a Born tensor is that of the atom at its site's listed position, with a row for each direction of the field. An element's sites are numbered in the structure's order.", "The structure's stability wasn't tested in HSE06.", "The values leave out spin–orbit coupling.", "The remaining notes are on the crystal's structure and ground state.", "Nd is calculated as trivalent, with its 4f electrons held in the core, so their moment and levels are left out. Its PAW file is pslibrary's, regenerated with an added f projector that was set by agreement with VASP.", "The gap in r²SCAN is usually too narrow, but the 4f levels that are left out, above all Pr's and Tb's, can really lie inside a wide gap, and make the real one narrower still.", "The ground state's values with spin–orbit coupling are our DFT code's without it, plus the changes that VASP finds in r²SCAN, since our DFT code can't add it with our PAW files that hold 4f electrons in the core."], "caution": "Some of these results are doubtful; see the notes after them.", "structure": {"cell": {"a": 5.962, "b": 6.133, "c": 10.38, "beta": 124.77}, "sites": [["Sr", "4e", 0.263, 0.048, 0.7495], ["Nd", "2a", 0, 0, 0], ["Bi", "2d", 0.5, 0, 0.5], ["O", "4e", 0.1618, 0.0416, 0.2649], ["O", "4e", 0.2677, 0.6911, 0.0518], ["O", "4e", 0.3722, 0.217, 0.0583]], "relaxed_in": "r²SCAN", "starting_structure": "a measured one from the Crystallography Open Database"}, "values": {"electronic_permittivity": 4.01, "refractive_index": 2.0, "principal_refractive_indices": [1.992, 2.003, 2.01], "birefringence": 0.018, "reflectance_below_the_gap": 0.111, "electronic_polarisability_Å3_per_formula_unit": 18.6, "electronic_permittivity_tensor": [[4.01, 0, 0], [0, 4.04, 0], [0, 0, 3.97]], "born_charges_e": [{"site": "Sr", "mean": 2.46, "tensor": [[2.51, -0.12, -0.07], [-0.19, 2.48, 0.02], [0.03, 0.09, 2.38]]}, {"site": "Nd", "mean": 4.47, "tensor": [[4.43, -0.36, 0.56], [0.25, 4.55, 0.11], [-0.4, 0.28, 4.42]]}, {"site": "Bi", "mean": 4.9, "tensor": [[4.86, -0.26, -0.42], [0.18, 4.96, -0.06], [0.31, -0.15, 4.88]]}, {"site": "O1", "mean": -2.38, "tensor": [[-2.0, -0.07, -0.12], [-0.17, -1.77, 0.05], [-0.09, 0.02, -3.36]]}, {"site": "O2", "mean": -2.39, "tensor": [[-2.65, 0.78, 0.05], [0.78, -2.67, 0.06], [0.04, 0.02, -1.84]]}, {"site": "O3", "mean": -2.38, "tensor": [[-2.5, -0.74, 0.07], [-0.78, -2.79, 0.14], [0.06, 0.18, -1.83]]}]}, "ground_state": {"method": "r²SCAN", "program": "our DFT code", "energy_above_hull_meV_per_atom": 0, "magnetic_order_without_4f_moments": "none"}, "notes_on_the_results": {"notes": ["The field's k-mesh was a little too coarse. So HSE06's response is corrected by two thirds of the change that r²SCAN shows from that mesh to a converged one, since HSE06's electronic permittivity changed by about that share in our tests. Uncorrected, the mean electronic permittivity is 3.98.", "The remaining notes are on the crystal's structure and ground state.", "Learned potentials relaxed some other structures of this formula and put them higher, and DFT didn't calculate them, so one may still be lower."]}, "run_times": {"this_property": ["Our DFT code, HSE06 single point (20 atoms, 18 k-points): 64 s on 16 vCPUs (AMD EPYC).", "Our DFT code, HSE06 DFPT permittivity and Born charges with their ground state (20 atoms, 18 k-points): 15 min on 16 vCPUs (AMD EPYC).", "Our DFT code, r²SCAN DFPT permittivity and Born charges with their ground state, 2 runs (20 atoms): 55 s (18 k-points) and 4.2 min (60 k-points, 144-point k-mesh for the field's response in a reduced basis) on 16 vCPUs (AMD EPYC).", "Together these used 5.6 vCPU-hours."]}}